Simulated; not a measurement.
{"formula": "AgCu2TaSe4", "space_group": "P-42m", "property": "point defect", "of": {"defect": "Mg on Cu's site"}, "method": {"name": "HSE06 supercell at one k-point, with the atoms held where r²SCAN+rVV10 left them after a search in PBEsol, and corrected for its size", "program": "VASP 6.6.1, with our DFT code for the band gap and the permittivities, and pydefect 0.10.1 for the correction"}, "notes": ["Charges from +1 to −1 were calculated, in a supercell of 48 atoms whose images lie 10.0 Å apart. There, at one mean-value k-point, away from Γ, VASP relaxed ten defect structures with PBEsol, and then, with r²SCAN+rVV10, the best at each charge that the defect held. A relaxation stops, often at its first step in the second functional, once it is predicted to gain under 4 meV more in the first or 8 meV in the second, and that gain is counted. One that runs out of steps may have up to 50 meV left. The size correction (after Kumagai and Oba) uses a static permittivity of 6.1 to 6.7 by axis.", "Only the nearest neighbours are listed, so longer bonds may be left out.", "The remaining notes are on the crystal's structure and ground state.", "r²SCAN+rVV10 puts Cu's and Ag's filled d levels too high, so such a compound's gap is typically 0.6 to 1.1 eV too narrow, and can close."], "caution": "Some of these results are doubtful; see the notes after them.", "values": {"host_band_gap_eV": 2.31, "stable_charges": [1, 0], "further_charges_may_be_stable": true, "transition_levels": [{"charges": "+1/0", "above_valence_band_eV": 1.71, "below_conduction_band_eV": 0.6}]}, "structure": {"cell": {"a": 5.651, "c": 6.056}, "sites": [["Ag", "1a", 0, 0, 0], ["Cu", "2f", 0.5, 0, 0.5], ["Ta", "1c", 0, 0, 0.5], ["Se", "4n", 0.2555, 0.2555, 0.2748]], "relaxed_in": "r²SCAN+rVV10", "starting_structure": "a calculated one, made by putting other elements into a structure from the Materials Project or the Crystallography Open Database and relaxing it with the learned potential PET-OMat"}, "ground_state": {"method": "r²SCAN+rVV10", "program": "our DFT code", "energy_above_hull_meV_per_atom": 0, "magnetic_order": "none"}, "notes_on_the_results": {"notes": ["VASP then ran HSE06 on four of the defect's structures and on the perfect cell, with the atoms held. Those are the states that were stable in r²SCAN or might become so, and the hybrid hasn't tested any other charge. The valence-band top is the perfect cell's highest level, moved by r²SCAN's step from its k-point to the true top, and the gap of 2.3 eV is HSE06's by our DFT code. These values leave out spin–orbit coupling, which narrows the ground state's gap by 0.03 eV.", "As the Fermi level rises through the gap, the defect's charge goes from +1 to 0. (+1/0) lies 1.71 eV above the valence-band top and 0.60 eV below the conduction-band bottom. No negative state was found to be stable in the gap (but no starting structure put a second electron into the first one's distortion).", "Counting from the valence-band top, the study from r²SCAN+rVV10's energies, in the same gap, has (+1/0) at 1.61 eV. That study's energy at a charge of 0 isn't plain r²SCAN's, whose self-interaction tends to spread a carrier. The trapped electron's energy is taken from its orbital, as calculated in the same structure without that carrier. Not all of that study's levels are settled.", "At a charge of +1, it has 4 Se at 2.54 Å and 2 Ta at 3.02 Å, where Cu had 4 Se at 2.42 Å and 2 Ta at 2.83 Å. At a charge of 0, with one unpaired electron and 78% of the atoms' spin on one Ta, it has 4 Se at 2.52 to 2.58 Å and 2 Ta at 2.94 to 3.06 Å, where Cu had 4 Se at 2.42 Å and 2 Ta at 2.83 Å.", "With self-interaction taken out, the study in r²SCAN traps an electron 0.70 eV from the conduction-band bottom, at a charge of 0. Methods can differ by half an eV or more on such a carrier, even on one structure.", "At a charge of −1 the extra electrons spread widely from each of the search's usual starting structures that settled in PBEsol, whose conduction band lies too low. So four distorted starting structures were relaxed again at a k-point where that band lies 0.21 eV higher. None gave a settled structure with those electrons localised in the gap. A DX centre isn't ruled out."], "on_the_method": {"known_error": "Twenty donors' levels were 0.13 eV from measured ones on average, but the eight deeper than 0.1 eV were 0.3 off and the worst 1.2."}}, "run_times": {"this_property": ["Our DFT code, r²SCAN single point, 2 runs (8 atoms): 6 s (48 k-points) and 15 s (192 k-points) on 4 vCPUs (AMD EPYC).", "Our DFT code, r²SCAN single point with band energies, 2 runs (8 atoms, 48 k-points): 6 s (bands at 13 k-points) and 16 s (bands at 41 k-points) on 4 vCPUs (AMD EPYC).", "Our DFT code, HSE06 single point with band energies (8 atoms, 54 k-points, bands at 8 k-points): 92 s on 16 vCPUs (Intel Xeon).", "Our DFT code, r²SCAN single point with band energies (8 atoms, 5×5×5 k-mesh, bands at 4 k-points): 7 s on 4 vCPUs (AMD EPYC).", "Our DFT code, r²SCAN DFPT Γ-point phonons, permittivity and Born charges with their ground state (8 atoms, 5×5×5 k-mesh, further k-points of its own for the field's response): 52 s on 16 vCPUs (Intel Xeon).", "pydefect, finite-size charge corrections, 18 runs: 2 to 3 s each on 4 vCPUs, summing to 43 s.", "Its runs, timed or not, include those on the perfect crystal, and the semilocal search for the defect's structures."]}}